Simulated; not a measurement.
{"formula": "BaGa4Se7", "space_group": "Pc", "property": "surface energy and band edges", "of": {"face": "(0 1 2)", "terminations": ["Se, with Ba at 0.13 Å beneath it as cut", "GaSe2, with GaSe at 0.16 Å beneath it as cut"]}, "method": {"name": "r²SCAN+rVV10 on a slab", "program": "dft"}, "notes": ["The slab's two sides differ, so its energy and stress are their means, and any pair of numbers is in the order of the terminations.", "The slab is bare and stoichiometric. A learned potential (PET-OMat) chose its cut.", "The remaining notes are on the crystal's structure and ground state.", "The gap in r²SCAN+rVV10 is typically 20 to 30% too narrow, by our tests."], "caution": "Some of these results are doubtful; see the notes after them.", "values": {"mean_surface_energy_J_per_m2": null, "ionisation_energy_eV": null, "electron_affinity_eV": null}, "structure": {"cell": {"a": 7.648, "b": 6.523, "c": 14.711, "beta": 121.09}, "sites": [["Ba", "2a", 0, 0.1457, 0], ["Ga", "2a", 0.0737, 0.3431, 0.3194], ["Ga", "2a", 0.3287, 0.1359, 0.8219], ["Ga", "2a", 0.558, 0.3351, 0.3059], ["Ga", "2a", 0.5669, 0.4896, 0.0471], ["Se", "2a", 0.2387, 0.3928, 0.5048], ["Se", "2a", 0.2366, 0.481, 0.7373], ["Se", "2a", 0.4673, 0.0097, 0.2231], ["Se", "2a", 0.5622, 0.1339, 0.0082], ["Se", "2a", 0.7492, 0.4696, 0.7429], ["Se", "2a", 0.7826, 0.3514, 0.4929], ["Se", "2a", 0.9968, 0.0041, 0.7672]], "relaxed_in": "r²SCAN+rVV10", "starting_structure": "a measured one from the Crystallography Open Database", "slab": {"atoms": 120, "thickness_A": 22.7, "surface_cell": {"a": 7.65, "b": 18.14, "gamma": 89.8}}}, "ground_state": {"method": "r²SCAN+rVV10", "program": "dft", "energy_above_hull_meV_per_atom": 2, "magnetic_order": "none"}, "notes_on_the_results": {"notes": ["As cut, the slab has an electric field inside, from a polar cut or from charge that passes between its sides, and it wasn't relaxed. Another termination of this face needn't have one. Such a field tilts a slab's levels, and makes its energy depend on its thickness. So its figures are unreliable, and none is given as a value.", "The cut breaks 4.3 Ba–Se (3.50 to 3.86 Å) and 4.3 Ga–Se (2.37 to 2.49 Å) bonds per nm², besides 2.9 Ba–Se (3.94 to 4.13 Å) contacts, for the two new faces together."], "on_the_method": {"known_error": "None applies, since it gives no value."}}, "run_times": {"this_property": ["The learned potential PET-OMat, first guess at the structure, which DFT may not use (24 atoms): 14 s on 4 vCPUs (AMD EPYC).", "The learned potential PET-OMat, screening and relaxations of candidate slabs, 7 runs: from 1.7 min (at most 128 atoms, 1 face) to 10 min (at most 128 atoms, 12 faces) on 16 vCPUs, summing to 29 min.", "r²SCAN+rVV10 single point, 37 runs: from 11 s (48 atoms, 2 k-points, cell with vacuum) to 13 min (120 atoms, 24 k-points, cell with vacuum) on 16 vCPUs (AMD EPYC), summing to 98 min.", "r²SCAN+rVV10 relaxation in a fixed cell, 7 runs (cell with vacuum): from 70 s (48 atoms, 6 k-points, 7 steps) to 5.7 min (72 atoms, 15 k-points, 6 steps) on 16 vCPUs (AMD EPYC), summing to 17 min.", "r²SCAN+rVV10 single point with band energies, 3 runs (72 atoms, bands at 17 k-points, cell with vacuum): from 3.5 min (6 k-points) to 7.3 min (32 k-points) on 16 vCPUs (AMD EPYC), summing to 15 min.", "r²SCAN+rVV10 single point with band energies (24 atoms, 18 k-points, bands at 1 k-point): 23 s on 4 vCPUs (AMD EPYC).", "HSE06 single point with band energies (24 atoms, 18 k-points, bands at 3 k-points): 47 s on 32 vCPUs (AMD EPYC).", "HSE06 single point, 3 runs (48 atoms, cell with vacuum): from 88 s (2 k-points) to 9.3 min (6 k-points) on 16 vCPUs (AMD EPYC), summing to 12 min.", "Together these used 46 vCPU-hours.", "These runs were for 10 cuts of its faces together."]}}